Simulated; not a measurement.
{"formula": "Ca2ZnGe2O7", "space_group": "P-42_1m", "property": "electric field gradients and quadrupole couplings", "method": {"name": "r²SCAN", "program": "dft", "known_error": "In our tests on 74 crystals, 83 quadrupole couplings of various elements lay typically 10% from the measured ones, and within 25% four times in five, though small ones can be far off."}, "notes": ["The gradients are for atoms at rest. Vzz is the tensor's principal value of largest size. A coupling is the size of eQVzz/h, for the isotope's tabulated quadrupole moment Q (Stone, IAEA, INDC(NDS)-0833, 2021). A site's number counts its element's sites in the structure's order.", "The remaining notes are on the crystal's structure and ground state.", "The gap in r²SCAN is typically 20 to 30% too narrow, by our tests."], "caution": "Some of these results are doubtful; see the notes after them.", "structure": {"cell": {"a": 7.959, "c": 5.155}, "sites": [["Ca", "4e", 0.1661, 0.6661, 0.4917], ["Zn", "2a", 0, 0, 0], ["Ge", "4e", 0.3549, 0.8549, 0.0568], ["O", "2c", 0, 0.5, 0.7985], ["O", "4e", 0.3604, 0.8604, 0.7234], ["O", "8f", 0.0864, 0.1732, 0.7747]], "relaxed_in": "r²SCAN", "starting_structure": "a measured one from the Crystallography Open Database"}, "values": {"sites": {"Ca": {"Vzz_1e21_V_per_m2": -3.23, "asymmetry": 0.42, "isotope": "43Ca", "quadrupole_coupling_size_MHz": 3.19, "highest_NQR_line_MHz": 0.671}, "Zn": {"Vzz_1e21_V_per_m2": -0.199, "asymmetry": 0.0, "Vzz_axis": "along c", "isotope": "67Zn", "quadrupole_coupling_size_MHz": 0.587, "highest_NQR_line_MHz": 0.176}, "Ge": {"Vzz_1e21_V_per_m2": 9.75, "asymmetry": 0.88, "isotope": "73Ge", "quadrupole_coupling_size_MHz": 46.2, "highest_NQR_line_MHz": 7.19}, "O1": {"Vzz_1e21_V_per_m2": 7.53, "asymmetry": 0.62, "isotope": "17O", "quadrupole_coupling_size_MHz": 4.66, "highest_NQR_line_MHz": 1.31}, "O2": {"Vzz_1e21_V_per_m2": 9.66, "asymmetry": 0.14, "isotope": "17O", "quadrupole_coupling_size_MHz": 5.98, "highest_NQR_line_MHz": 1.79}, "O3": {"Vzz_1e21_V_per_m2": 7.0, "asymmetry": 0.45, "isotope": "17O", "quadrupole_coupling_size_MHz": 4.33, "highest_NQR_line_MHz": 1.25}}}, "ground_state": {"method": "r²SCAN", "program": "dft", "energy_above_hull_meV_per_atom": 29, "magnetic_order": "none"}, "notes_on_the_results": {"notes": ["Where the asymmetry is near 1, Vzz's sign and axis say little."]}, "run_times": {"this_property": ["r²SCAN single point with electric field gradients (24 atoms, 175 k-points): 27 s on 4 vCPUs (AMD EPYC)."]}}